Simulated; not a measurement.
{"formula": "MgMnV4O12", "space_group": "C2", "property": "magnetic ground state among collinear orders", "method": {"name": "r²SCAN+U (U = 1.7 eV on Mn and 1 eV on V)", "program": "dft", "known_error": "On oxides and halides with a U in our tests, it told rightly whether a magnet has a net moment or is an antiferromagnet in 158 of 184, missed measured ordered moments by 0.3 μB on average, and gave an order to 10 of 11 that really have none. Its competing phases and elements may have used any of our builds. Put on one zero, their energies agreed within 0.13 meV per atom in nine of ten, but about one magnetic run in fifty ended in another state."}, "notes": ["The moments are spins alone, and a site's is that within a sphere whose radius is about 0.4 of its atom's shortest bond.", "A label such as V1 counts that element's sites, in the structure's order.", "In our tests on oxides of divalent Mn or Ni, the gap in r²SCAN with a U was mostly too narrow, by up to 1.8 eV."], "caution": "Some of these results are doubtful; see the notes after them.", "structure": {"cell": {"a": 10.678, "b": 8.428, "c": 5.832, "beta": 112.27}, "sites": [["Mg", "2a", 0, -0.0043, 0], ["Mn", "2b", 0, 0.1985, 0.5], ["V", "4c", 0.203, 0.8515, 0.4601], ["V", "4c", 0.2067, 0.6549, 0.9693], ["O", "4c", 0.122, 0.1315, 0.8912], ["O", "4c", 0.1248, 0.0293, 0.4031], ["O", "4c", 0.1332, 0.3661, 0.4525], ["O", "4c", 0.1361, 0.7798, 0.1471], ["O", "4c", 0.143, 0.4827, 0.9453], ["O", "4c", 0.1536, 0.7406, 0.6678]], "relaxed_in": "r²SCAN+U (U = 1.7 eV on Mn and 1 eV on V)", "starting_structure": "a calculated one from the Materials Project"}, "values": {"magnetic_order": "ferromagnetic", "kind_of_order_is_decided_in_this_method": false, "net_moment_μB_per_formula_unit": 5.0, "magnetisation_T": 0.24, "site_moments_μB": {"Mn": 4.13, "V1": 0.09, "V2": 0.03}, "list_of_orders": [{"order": "parallel spins", "energy_meV_per_magnetic_atom": 0}, {"order": "spins opposed in all of the Mn–Mn pairs at 5.83 Å and none at 6.80 Å", "energy_meV_per_magnetic_atom": 0.2}, {"order": "spins opposed in none of the Mn–Mn pairs at 5.83 Å and half at 6.80 Å", "energy_meV_per_magnetic_atom": 1.6}, {"order": "spins opposed in half of the Mn–Mn pairs at 5.83 Å and half at 6.80 Å", "energy_meV_per_magnetic_atom": 1.6}]}, "ground_state": {"method": "r²SCAN+U", "program": "dft", "energy_above_hull_meV_per_atom": 81}, "notes_on_the_results": {"notes": ["By their coarse meshes of k-points, the list's energies can be several meV off.", "Another structure of this formula, one from the Materials Project in space group C2 too but with its atoms arranged differently, lies 81 meV per atom below the crystal.", "The magnetic order is undecided, since the lowest states are too close to rank with confidence. One of them has opposed spins and no net moment, and the values are for another.", "This is the lowest state found from seven collinear starts. The list's distances and energies, per Mn, are from rougher runs with fewer k-points, on the structure relaxed from parallel spins. With the full k-points, and relaxed only where that promised a gain, the best other state lies 0.2 meV per Mn higher. In the rougher runs, an opposed order at +1.6 meV per Mn has a gap in r²SCAN+U that is 0.10 eV wider than parallel spins'. The list leaves out further states, from +1.6 up."]}}